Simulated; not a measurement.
{"formula": "Ca2PbSnS4", "space_group": "P2/m", "property": "effective masses", "method": {"name": "r²SCAN without spin–orbit coupling or phonons, as the bare bands' conductivity masses, averaged over each edge's carriers at 300 K", "program": "The DFT code and BoltzTraP2 26.3.1", "known_error": "Without spin–orbit coupling, masses in compounds of Tl, Pb, Bi, Po or At can be far off, and in our tests on two lead chalcogenides were about four times the measured ones or more."}, "notes": ["A carrier's mass is the harmonic mean over directions.", "The distance to the next band is the least at one k-point, among the states within 0.1 eV of the edge.", "Spin–orbit coupling on its heavy atoms can change the masses markedly.", "Coordinates of k are in the reciprocal axes of the conventional cell.", "The remaining notes are on the crystal's structure and ground state.", "Without spin–orbit coupling, the gap in r²SCAN of a compound of Pb, Bi or Po can be far wider than the real one, as it is in PbTe and Bi₂Te₃.", "With spin–orbit coupling a gap in r²SCAN is usually too narrow, so it needn't be nearer the real one than the gap without."], "values": {"electron_mass_mₑ": 0.34, "electron_masses_by_direction_mₑ": {"along b": 0.26, "along a": 0.27, "normal to the ab plane": 0.86}, "electron_density_of_states_mass_mₑ": 0.37, "effective_density_of_conduction_states_at_300_K_per_cm3": 5.6e+18, "conduction_bottom_at": "zone-boundary point k = (0, 0, 0.5)", "distance_to_the_next_conduction_band_eV": 0.45, "hole_mass_mₑ": 0.38, "hole_masses_by_direction_mₑ": {"normal to the ab plane": 0.31, "along a": 0.43, "along b": 0.43}, "hole_density_of_states_mass_mₑ": 0.36, "effective_density_of_valence_states_at_300_K_per_cm3": 5.5e+18, "valence_top_at": "zone-boundary point k = (0, 0, 0.5)", "distance_to_the_next_valence_band_eV": 0.92}, "structure": {"cell": {"a": 7.094, "b": 4.097, "c": 7.186, "beta": 109.22}, "sites": [["Ca", "1a", 0, 0, 0], ["Ca", "1e", 0.5, 0.5, 0], ["Pb", "1f", 0, 0.5, 0.5], ["Sn", "1g", 0.5, 0, 0.5], ["S", "2m", 0.2576, 0, 0.7644], ["S", "2n", 0.2487, 0.5, 0.2377]], "relaxed_in": "r²SCAN", "starting_structure": "a calculated one from the Alexandria database"}, "ground_state": {"method": "r²SCAN", "program": "dft", "energy_above_hull_meV_per_atom": 59, "magnetic_order": "none"}, "run_times": {"this_property": ["r²SCAN single point with band energies (8 atoms, 54 k-points, bands at 78 k-points): 24 s on 4 vCPUs (Intel Xeon).", "r²SCAN single point with band energies, 4 runs (8 atoms, 54 k-points): from 10 s (bands at 281 k-points) to 15 s (bands at 263 k-points) on 16 vCPUs (Intel Xeon), summing to 52 s.", "BoltzTraP2, band interpolation and Boltzmann transport (8 atoms, 3 bands, 586 irreducible k-points): 7 s on 4 vCPUs (AMD EPYC).", "Together these used 16 vCPU-minutes."]}}